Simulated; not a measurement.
{"formula": "CsFeO2", "space_group": "Fd-3m", "property": "infrared spectrum", "method": {"name": "r²SCAN+U (U = 2.5 eV on Fe), from the harmonic vibrations at Γ and the Born charges, with those charges from Berry phases, and with the electronic permittivity in HSE06", "program": "dft", "known_error": "In our tests of r²SCAN on 200 measured infrared and Raman lines of 41 crystals, half of the frequencies were within 1.6% and nine in ten within 7%, soft ones worst, but no intensity was compared with a measurement; none of those tests was on a magnet."}, "notes": ["In our tests HSE06's electronic permittivity was 5% below the measured one in MnO, and 7 to 25% below PBEsol+U's in four oxides.", "Only a few kinds of bond are examined in naming a mode's motion, so it may also stretch others.", "The lines are at their harmonic, transverse frequencies, and a negative one is imaginary. Stability away from Γ wasn't calculated. Intensities are areas, averaged over directions and for a mole of the formula as it's written. A relative one has the largest as 100, and is null where symmetry forbids the line. Only the main shares of the kinetic energy are given.", "The remaining notes are on the crystal's structure and ground state.", "A real form can lie above another if it is made at high pressure or temperature. DFT can also misrank two forms, as r²SCAN puts rutile above anatase, and hcp Co above bcc.", "In our tests on oxides, the gap in r²SCAN with a U missed measured ones by 0.5 eV on average, and was about as often too wide as too narrow.", "r²SCAN+U can choose the wrong magnetic order, or give one to a crystal that really has none."], "caution": "Some of these results are doubtful; see the notes after them.", "structure": {"origin_choice": 2, "cell": {"a": 8.538}, "sites": [["Cs", "8a", 0.125, 0.125, 0.125], ["Fe", "8b", 0.375, 0.375, 0.375], ["O", "16d", 0.5, 0.5, 0.5]], "relaxed_in": "r²SCAN+U (U = 2.5 eV on Fe)", "starting_structure": "a calculated one from the Materials Project"}, "values": {"infrared_active_lines": 3, "strongest_line_cm-1": null, "as_calculated_for_the_unstable_structure": {"strongest_line_cm-1": 726, "its_intensity_km_per_mol": 2211, "total_intensity_km_per_mol": 2818, "highest_polar_longitudinal_frequency_cm-1": 815, "lines": [{"frequency_cm-1": -126, "symmetry": "T2u", "relative_intensity": null, "raman_active": false, "kinetic_energy": "O 100%"}, {"frequency_cm-1": 30, "symmetry": "T1u", "relative_intensity": 8, "raman_active": false, "kinetic_energy": "Cs 39%, O 31%, Fe 30%"}, {"frequency_cm-1": 74, "symmetry": "T2g", "relative_intensity": null, "raman_active": true, "kinetic_energy": "Cs 100%"}, {"frequency_cm-1": 235, "symmetry": "Eu", "relative_intensity": null, "raman_active": false, "kinetic_energy": "O 100%"}, {"frequency_cm-1": 258, "symmetry": "T1u", "relative_intensity": 20, "raman_active": false, "kinetic_energy": "O 68%, Fe 31%"}, {"frequency_cm-1": 357, "symmetry": "T2g", "relative_intensity": null, "raman_active": true, "kinetic_energy": "Fe 100%"}, {"frequency_cm-1": 726, "symmetry": "T1u", "relative_intensity": 100, "raman_active": false, "kinetic_energy": "O 87%", "motion": "stretches Fe–O"}, {"frequency_cm-1": 845, "symmetry": "A2u", "relative_intensity": null, "raman_active": false, "kinetic_energy": "O 100%", "motion": "stretches Fe–O"}]}}, "ground_state": {"method": "r²SCAN+U", "program": "dft", "energy_above_hull_meV_per_atom": 23, "magnetic_order": "antiferromagnetic"}, "notes_on_the_results": {"notes": ["By symmetry, the optical modes are 2T2g, seen in Raman spectra alone; 3T1u, seen in infrared spectra alone; and A2u + Eu + T2u, seen in neither.", "No line or strength counts as a value, since the structure is unstable.", "The Born charges, as means over directions and each element's atoms, are 1.36 for Cs, 3.00 for Fe and −2.18 for O. A line's dipole needn't follow from the mean Born charges, since their principal values run from −3.94 to −1.30 for O. A flat surface's strongest phonon polariton, at which the permittivity is −1, lies at 796 cm⁻¹.", "An imaginary frequency means that in r²SCAN+U the crystal would distort along that vibration. Moving the atoms along the vibration at 126i cm⁻¹ would lower the space group to I-42d, R32 or Ima2, or further, depending on how its components are combined.", "The polar mode at 30 cm⁻¹ is so soft that a small error in the forces would move it far.", "The remaining notes are on the crystal's structure and ground state.", "The crystal lies 23 meV per atom above another structure of this formula, one from the Materials Project in space group Pbca."]}, "run_times": {"this_property": ["r²SCAN+U finite-difference Γ-point phonons with their ground state (8 atoms, 4×4×4 k-mesh, spin-polarised): 32 s on 16 vCPUs (Intel Xeon).", "r²SCAN+U single point with Berry-phase polarisation, 4 runs (8 atoms, 4×4×4 k-mesh, spin-polarised): 15 to 27 s each on 4 vCPUs (Intel Xeon), summing to 88 s.", "HSE06 single point (8 atoms, 16 k-points, spin-polarised): 17 s on 16 vCPUs (Intel Xeon).", "HSE06 DFPT permittivity and Born charges with their ground state (8 atoms, 16 k-points, further k-points of its own for the field's response, spin-polarised): 1.8 min on 16 vCPUs (Intel Xeon).", "Together these used 48 vCPU-minutes."]}}